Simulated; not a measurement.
{"formula": "Cd2ZnSe3", "space_group": "Imm2", "property": "point defect", "of": {"defect": "Li on Zn's site"}, "method": {"name": "DD-RSH-CAM supercell at one k-point, with the atoms held where r²SCAN+rVV10 left them after a search in PBEsol, and corrected for its size", "program": "VASP 6.6.1, with our DFT code for the band gap and the permittivities, and pydefect 0.10.1 for the correction", "known_error": "Four deep acceptors' levels were 0.4 to 1.2 eV deeper than measured."}, "notes": ["Charges from +3 to −1 were calculated, in a supercell of 48 atoms whose images lie 10.3 Å apart. There, at one mean-value k-point, away from Γ, VASP relaxed 14 defect structures with PBEsol, and then, with r²SCAN+rVV10, the best at each charge that the defect held. A relaxation stops, often at its first step in the second functional, once it is predicted to gain under 4 meV more in the first or 8 meV in the second, and that gain is counted. One that runs out of steps may have up to 50 meV left. The size correction (after Kumagai and Oba) uses a static permittivity of 9.7 to 9.9 by axis.", "VASP then ran DD-RSH-CAM on four of the defect's structures and on the perfect cell, with the atoms held. Those are the states that were stable in r²SCAN or might become so, and the hybrid hasn't tested any other charge. The valence-band top is the perfect cell's highest level, moved by r²SCAN's step from its k-point to the true top, and the gap of 2.2 eV is DD-RSH-CAM's by our DFT code. DD-RSH-CAM's share of exact exchange falls from 100% at short range to 15% at long range, which is the inverse of the crystal's electronic permittivity, and is half way between at 0.4 Å.", "This Li has no valence electron left to give once the defect's charge is −1, so at +1 the further holes are on the host's atoms. Only the nearest neighbours are listed, so longer bonds may be left out.", "The remaining notes are on the crystal's structure and ground state.", "The gap in r²SCAN+rVV10 is typically 20 to 30% too narrow, by our tests."], "caution": "Some of these results are doubtful; see the notes after them.", "values": {"host_band_gap_eV": 2.23, "stable_charges": [1, -1], "further_charges_may_be_stable": true, "transition_levels": [{"charges": "+1/-1", "above_valence_band_eV": 0.29, "below_conduction_band_eV": 1.94}]}, "structure": {"cell": {"a": 4.179, "b": 12.61, "c": 5.976}, "sites": [["Cd", "4d", 0, 0.3367, 0], ["Zn", "2a", 0, 0, 0.0014], ["Se", "2b", 0, 0.5, 0.7237], ["Se", "4d", 0, 0.1586, 0.7676]], "relaxed_in": "r²SCAN+rVV10", "starting_structure": "a calculated one from the Alexandria database"}, "ground_state": {"method": "r²SCAN+rVV10", "program": "our DFT code", "energy_above_hull_meV_per_atom": 8, "magnetic_order": "none"}, "notes_on_the_results": {"notes": ["As the Fermi level rises through the gap, the defect's charge goes from +1 to −1. (+1/−1) lies 0.29 eV above the valence-band top and 1.94 eV below the conduction-band bottom. It takes more than one electron at once (negative U), and there the charge 0 lies 0.17 eV higher.", "Counting from the valence-band top, the study from r²SCAN+rVV10's energies, in HSE06's gap of 1.7 eV, has (0/−1) at 0.11 eV. That puts (0/−1) 1.60 eV below HSE06's conduction-band bottom. That study's energy at a charge of 0 isn't plain r²SCAN's, whose self-interaction tends to spread a carrier. The trapped hole's energy is taken from its orbital, as calculated in the same structure without that carrier.", "At a charge of −1, it has 4 Se at 2.47 to 2.51 Å, where Zn had 4 Se at 2.44 to 2.48 Å. At a charge of +1, it has 4 Se at 2.40 to 2.53 Å, where Zn had 4 Se at 2.44 to 2.48 Å, and lies 0.5 Å off the site, and 2 Se atoms have moved 0.8 Å off their sites, and two Se have formed a bond of 2.42 Å.", "No starting structure put a second hole into the first one's distortion, so a state with two may lie lower than any here, which would deepen its level or add one."]}, "run_times": {"this_property": ["Our DFT code, r²SCAN DFPT permittivity and Born charges with their ground state (6 atoms, 144 k-points, 576-point k-mesh for the density and further k-points of its own for the field's response): 4.2 min on 4 vCPUs (Intel Xeon 6975P-C).", "Our DFT code, RPA@r²SCAN dielectric matrix at one q-point with its ground state (6 atoms, 9 k-points, 657 empty bands, 150 eV screening cutoff): 24 s on 16 vCPUs (AMD EPYC).", "Our DFT code, DD-RSH-CAM single point (6 atoms, 135 k-points): 81 s on 16 vCPUs (AMD EPYC).", "Our DFT code, r²SCAN single point, 2 runs (6 atoms): 7 s (64 k-points) and 7 s (243 k-points) on 4 vCPUs.", "Our DFT code, r²SCAN single point with band energies (6 atoms, 64 k-points, bands at 78 k-points): 6 s on 16 vCPUs (AMD EPYC).", "Our DFT code, r²SCAN single point with band energies, 2 runs (6 atoms, bands at 4 k-points): 8 s (64 k-points) and 11 s (135 k-points) on 4 vCPUs.", "Our DFT code, HSE06 single point (6 atoms, 135 k-points): 52 s on 16 vCPUs (AMD EPYC).", "Our DFT code, r²SCAN DFPT Γ-point phonons, permittivity and Born charges with their ground state (6 atoms, 144 k-points, 576-point k-mesh for the density and further k-points of its own for the field's response): 87 s on 16 vCPUs (AMD EPYC).", "pydefect, finite-size charge corrections, 23 runs: 2 to 4 s each on 4 vCPUs, summing to 59 s.", "Its runs, timed or not, include those on the perfect crystal, and the semilocal search for the defect's structures."]}}